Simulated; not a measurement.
{"formula": "Ti2Nb8Rh", "space_group": "C2/m", "property": "electric field gradients and quadrupole couplings", "method": {"name": "r²SCAN", "program": "dft", "known_error": "In our tests on 74 crystals, 83 quadrupole couplings of various elements lay typically 10% from the measured ones, and within 25% four times in five, though small ones can be far off."}, "notes": ["The gradients are for atoms at rest. Vzz is the tensor's principal value of largest size. A coupling is the size of eQVzz/h, for the isotope's tabulated quadrupole moment Q (Stone, IAEA, INDC(NDS)-0833, 2021). A site's number counts its element's sites in the structure's order."], "caution": "Some of these results are doubtful; see the notes after them.", "values": {"sites": {"Ti": {"Vzz_1e21_V_per_m2": -1.44, "asymmetry": 0.78, "isotope": "49Ti", "quadrupole_coupling_size_MHz": 8.61, "highest_NQR_line_MHz": 1.72}, "Nb1": {"Vzz_1e21_V_per_m2": 2.95, "asymmetry": 0.53, "Vzz_axis": "at 67° to its shortest bond (to Rh)", "isotope": "93Nb", "quadrupole_coupling_size_MHz": 22.8, "highest_NQR_line_MHz": 3.72}, "Nb2": {"Vzz_1e21_V_per_m2": -2.13, "asymmetry": 0.21, "Vzz_axis": "along its bonds to Rh and Ti", "isotope": "93Nb", "quadrupole_coupling_size_MHz": 16.5, "highest_NQR_line_MHz": 2.74}, "Nb3": {"Vzz_1e21_V_per_m2": 0.94, "asymmetry": 0.6, "Vzz_axis": "at 19° to its shortest bond (to Nb)", "isotope": "93Nb", "quadrupole_coupling_size_MHz": 7.28, "highest_NQR_line_MHz": 1.18}, "Nb4": {"Vzz_1e21_V_per_m2": -2.99, "asymmetry": 0.16, "Vzz_axis": "along b", "isotope": "93Nb", "quadrupole_coupling_size_MHz": 23.2, "highest_NQR_line_MHz": 3.85}, "Rh": {"Vzz_1e21_V_per_m2": -1.44, "asymmetry": 0.75}}}, "structure": {"cell": {"a": 15.348, "b": 4.635, "c": 5.359, "beta": 89.93}, "sites": [["Ti", "4i", 0.3638, 0, 0.1875], ["Nb", "4i", 0.0895, 0, 0.5492], ["Nb", "4i", 0.1795, 0, 0.0925], ["Nb", "4i", 0.2711, 0, 0.6446], ["Nb", "4i", 0.454, 0, 0.7226], ["Rh", "2a", 0, 0, 0]], "relaxed_in": "r²SCAN", "starting_structure": "a calculated one from the Alexandria database"}, "ground_state": {"method": "r²SCAN", "program": "dft", "energy_above_hull_meV_per_atom": 105, "magnetic_order": "none"}, "notes_on_the_results": {"notes": ["At Nb3, a coarser mesh of k-points changes the gradient by 9%.", "By Löwdin's projections, Nb1's d orbitals hold 4.41 electrons, and dxy + dx²−y² − (dxz + dyz)/2 − dz² is −0.03, with z along the axis of Vzz; Nb2's d orbitals hold 4.39 electrons, and dxy + dx²−y² − (dxz + dyz)/2 − dz² is +0.14, with z along the axis of Vzz; Nb4's d orbitals hold 4.34 electrons, and dxy + dx²−y² − (dxz + dyz)/2 − dz² is +0.12, with z along the axis of Vzz. These counts move charge from anions to cations, so they compare only between sites with like neighbours, and to about 0.03 electron. A positive imbalance makes Vzz more positive, but uneven p orbitals, which aren't counted, often outweigh it.", "At Ti and Rh, a coarser mesh of k-points may change the gradient by up to a quarter, or by 0.04 × 10²¹ V/m² where it is small."]}, "run_times": {"this_property": ["r²SCAN single point with electric field gradients, 2 runs (11 atoms): 21 s (480 k-points) and 25 s (972 k-points) on 16 vCPUs (Intel Xeon).", "r²SCAN single point (11 atoms, 480 k-points): 26 s on 16 vCPUs (Intel Xeon).", "Together these used 19 vCPU-minutes."]}}